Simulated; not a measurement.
{"formula": "KTe3O6F", "space_group": "R-3", "property": "orbital make-up of the electronic states", "method": {"name": "r²SCAN, with Löwdin's projections of the states", "program": "our DFT code", "known_error": "In our tests on 61 crystals, our DFT code and VASP agreed within 0.05 eV on a centre and 1 point on a share nine times in ten, but another choice of orbitals often changes a share by 10 to 60% of itself, and typically moves a centre by 0.1 eV, or by 0.3 for an early metal's d and 0.7 for a metal's p."}, "notes": ["Our DFT code projects the states on free atoms' orbitals, made orthogonal by Löwdin's method, and our own script averages over energy, so counts and shares are approximate.", "A shell's centre is the mean energy of the middle 80% of its filled states, over all its element's atoms, and its marks are the means around their 10% and 90% points. Its count includes its share of the bonds, so a formally empty shell has one too.", "What a shell has below the lowest energy that is counted, as in the 2s bands of N, O and F, is left out, so its count can be short.", "Energies are from the valence-band top, and states are counted down to −12 eV, or −17 for K 3p and Te 5s. A shell may have gaps between its marks, so its centre is a mean and needn't be a level. Weight in a distant band can pull a mark far out, and the centre too.", "The shares of the highest filled and the lowest empty state are means over any states that are degenerate with them. Those within 0.3 eV can differ, since a flatter band nearby can outweigh that state.", "The rest of the states lies in shells that aren't named, such as most elements' outer s, or in no orbital, as between the atoms. Most metals' empty p shells aren't projected on, so their neighbours' counts and shares take in part of that weight.", "These states are calculated without spin–orbit coupling, which would split Te 5p.", "The remaining notes are on the crystal's structure and ground state.", "The gap in r²SCAN is typically 20 to 30% too narrow, by our tests."], "structure": {"cell": {"a": 9.461, "c": 14.125}, "sites": [["K", "6c", 0, 0, 0.1541], ["Te", "18f", 0.018, 0.2649, 0.6291], ["O", "18f", 0.0343, 0.4749, 0.6213], ["O", "18f", 0.0363, 0.5705, 0.9204], ["F", "6c", 0, 0, 0.3431]], "relaxed_in": "r²SCAN", "starting_structure": "a measured one from the Crystallography Open Database"}, "values": {"filled_shells": {"K 3p": {"electrons_per_atom": 6.0, "centre_eV": -11.72, "lower_mark_eV": -11.8, "upper_mark_eV": -11.7}, "Te 5s": {"electrons_per_atom": 1.4, "centre_eV": -8.32, "lower_mark_eV": -11.5, "upper_mark_eV": -0.8}, "Te 5p": {"electrons_per_atom": 1.9, "centre_eV": -4.44, "lower_mark_eV": -6.8, "upper_mark_eV": -0.9}, "O 2p": {"electrons_per_atom": 5.0, "centre_eV": -2.85, "lower_mark_eV": -6.7, "upper_mark_eV": -0.9}, "F 2p": {"electrons_per_atom": 5.7, "centre_eV": -3.66, "lower_mark_eV": -5.7, "upper_mark_eV": -1.9}}, "shares_within_0.3_eV_of_the_valence_band_top_percent": {"O 2p": 62, "Te 5p": 16, "Te 5s": 14, "F 2p": 5, "the rest": 3}, "shares_within_0.3_eV_of_the_conduction_band_bottom_percent": {"Te 5p": 62, "O 2p": 15, "Te 5s": 3, "F 2p": 2, "the rest": 18}, "shares_of_the_highest_filled_state_percent": {"O 2p": 61, "Te 5p": 19, "Te 5s": 11, "F 2p": 5, "the rest": 4}, "shares_of_the_lowest_empty_state_percent": {"Te 5p": 65, "O 2p": 12, "Te 5s": 2, "F 2p": 2, "the rest": 19}}, "ground_state": {"method": "r²SCAN", "program": "our DFT code", "energy_above_hull_meV_per_atom": 0, "magnetic_order": "none"}, "notes_on_the_results": {"notes": ["The highest energy at which K 3p holds most of the states is −11.63 eV, with no empty range between that and the next filled states."]}, "run_times": {"this_property": ["Our DFT code, r²SCAN single point with density of states (22 atoms, 4×4×4 k-mesh, 8×8×8 k-mesh for the density of states): 26 s on 16 vCPUs (AMD EPYC)."]}}